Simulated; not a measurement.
{"formula": "Ta2NbB6", "space_group": "P6/mmm", "property": "Bader charges", "method": {"name": "r²SCAN, with Bader's analysis of the density", "program": "our DFT code", "known_error": "In our tests on over 100 crystals, our DFT code's and VASP's mean charges of an element differed by 0.01 e in the median, and by about 0.3 e at most, in perchlorates, where our DFT code's match a calculation with all the electrons."}, "notes": ["A Bader charge is not an oxidation state: in a salt it's usually smaller, and in an alloy it also counts how the atoms share the space.", "Our own script averages the atoms' charges, and gives any maximum of the density on a bond between two like atoms of a non-metal or metalloid to those atoms.", "Electrons between the atoms, as in an electride, count as an atom's unless the density has a maximum there.", "The values leave out spin–orbit coupling."], "structure": {"cell": {"a": 5.36, "c": 3.311}, "sites": [["Ta", "2c", "1/3", "2/3", 0], ["Nb", "1a", 0, 0, 0], ["B", "6k", 0.3341, 0, 0.5]], "relaxed_in": "r²SCAN", "starting_structure": "a calculated one from the Alexandria database"}, "values": {"mean_charges_e": {"Ta": 1.54, "Nb": 1.39, "B": -0.74}, "mean_basin_volumes_Å3": {"Ta": 11.4, "Nb": 11.3, "B": 8.0}}, "ground_state": {"method": "r²SCAN", "program": "our DFT code", "energy_above_hull_meV_per_atom": 44, "magnetic_order": "none"}, "run_times": {"this_property": ["Our DFT code, r²SCAN single point with Bader charges (9 atoms, 1,215 k-points): 22 s on 4 vCPUs (AMD EPYC)."]}}